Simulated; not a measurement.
{"formula": "YMg5Pd", "space_group": "Cmcm", "property": "relaxed structure and formation energy", "method": {"name": "r²SCAN", "program": "dft", "known_error": "On alloys and other crystals with few anions or none in our tests, it missed measured formation enthalpies by 0.05 eV per atom and volumes by 1.5% on average. Its competing phases and elements may have used any of our builds. Put on one zero, their energies agreed within 0.13 meV per atom in nine of ten, but about one magnetic run in fifty ended in another state."}, "notes": ["A learned potential took the relaxation's first steps, and DFT finished it. No distortion of lower symmetry was looked for, except any that an order of spins or orbitals brings, so the crystal may be unstable against one.", "The hull is built from a list of measured and predicted phases of these elements, in the same method. Most of those were relaxed by a learned potential and then loosely by DFT, which in a few left the potential's cell as it was.", "In our tests the cohesive energies of 22 transition metals missed by 0.4 eV per atom on average, and a compound carries its elements' errors in proportion.", "The states at the Fermi level are averaged over about 0.1 eV.", "A label such as Mg1 counts that element's sites, in the structure's order.", "The formation energy is relative to hcp Y (ferromagnetic in r²SCAN, unlike the real metal; the moments lower that metal by about 40 meV per Y atom), hcp Mg and fcc Pd (ferromagnetic in r²SCAN, unlike the real metal; the moments lower that metal by about 10 meV per Pd atom).", "Our list of phases has no other structure of this formula, so none was compared."], "values": {"formation_energy_eV_per_atom": -0.316, "energy_above_hull_meV_per_atom": 0, "cohesive_energy_eV_per_atom": 2.71, "band_gap_eV": 0.0, "states_at_fermi_level_per_eV_per_atom": 0.38, "unenhanced_sommerfeld_coefficient_mJ_per_K2_per_mol_of_atoms": 0.89, "density_g_per_cm3": 3.41, "volume_Å3_per_atom": 22.07, "magnetic_order": "none", "dimensions_of_bonding": 3, "is_polar": false, "nearest_neighbours_Å": {"Mg–Pd": 2.69, "Y–Pd": 2.87, "Mg–Mg": 3.01}, "neighbours": {"Y": "3 Pd (1 at 2.87 and 2 at 3.11 Å) and 12 Mg at 3.30 to 3.61 Å", "Mg1": "10 Mg (4 at 3.10, 2 at 3.12 and 4 at 3.22 Å) and 2 Y at 3.61 Å", "Mg2": "1 Pd at 2.69 Å, 9 Mg at 3.12 to 3.22 Å and 2 Y at 3.42 Å [cuboctahedron]", "Mg3": "2 Pd at 2.82 Å, 7 Mg at 3.01 to 3.15 Å and 3 Y (1 at 3.30 and 2 at 3.41 Å) [distorted cuboctahedron]", "Pd": "6 Mg (2 at 2.69 and 4 at 2.82 Å) and 3 Y (1 at 2.87 and 2 at 3.11 Å)"}, "lowest_mixture_of_other_formulas": [{"formula": "Y5Mg16Pd5", "space_group": "Cmcm", "share_of_atoms": 0.41, "formation_energy_eV_per_atom": -0.411, "structure_is_by_analogy": true}, {"formula": "Mg26Pd7", "space_group": "Fm-3", "share_of_atoms": 0.302, "formation_energy_eV_per_atom": -0.366, "structure_is_by_analogy": true}, {"formula": "Y2Mg7", "space_group": "Cmcm", "share_of_atoms": 0.288, "formation_energy_eV_per_atom": -0.092, "structure_is_by_analogy": true}], "energy_above_that_mixture_meV_per_atom": -11}, "structure": {"cell": {"a": 4.49, "b": 10.053, "c": 13.694}, "sites": [["Y", "4c", 0, 0.1142, 0.25], ["Mg", "4a", 0, 0, 0], ["Mg", "8f", 0, 0.2935, 0.5747], ["Mg", "8f", 0, 0.4068, 0.14], ["Pd", "4c", 0, 0.8283, 0.25]], "relaxed_in": "r²SCAN", "before_relaxation": {"source": "a guess, made by putting other elements into another crystal's structure, and relaxing or resizing it with learned potentials", "space_group": "Cmcm", "cell": {"a": 4.343, "b": 10.061, "c": 14.164}, "sites": [["Y", "4c", 0, 0.1067, 0.25], ["Mg", "4a", 0, 0, 0], ["Mg", "8f", 0, 0.2988, 0.5739], ["Mg", "8f", 0, 0.3993, 0.1406], ["Pd", "4c", 0, 0.8146, 0.25]]}}, "notes_on_the_results": {"notes": ["No moments survive from a start with parallel spins."]}, "run_times": {"relaxation_and_ground_state": ["The learned potential PET-MAD, first guess at the structure, which DFT may not use (14 atoms): 11 s on 4 vCPUs (AMD EPYC).", "r²SCAN single point, 2 runs (14 atoms): 14 s (120 k-points, light settings) and 22 s (40 k-points, spin-polarised) on 4 vCPUs (AMD EPYC).", "r²SCAN single point, 2 runs (14 atoms): 9 s (120 k-points, spin-polarised, light settings) and 12 s (288 k-points) on 16 vCPUs (AMD EPYC).", "r²SCAN relaxation (14 atoms, 180 k-points, 8 steps): 26 s on 16 vCPUs (AMD EPYC).", "r²SCAN single point with band energies (14 atoms, 160 k-points, bands at 147 k-points): 13 s on 16 vCPUs (AMD EPYC).", "Together these used 19 vCPU-minutes."]}}